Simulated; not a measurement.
{"formula": "Tb4GaSbS9", "space_group": "Aea2", "property": "relaxed structure and ground state", "method": {"name": "B3LYP", "program": "our DFT code", "in_general": "The crystal is relaxed with density functional theory in our DFT code, a plane-wave PAW code, using B3LYP, a hybrid functional that was fitted to molecules, with a fifth of exact exchange, with spin. DFT starts from a learned potential's guess (PET-MAD or PET-OMat) where that lies near the starting structure, and from the starting structure too where the guess goes far. A few collinear magnetic orders are tried wherever a moment survives, and the relaxation keeps the starting symmetry unless such an order lowers it. All this is at 0 K, for perfectly ordered crystals, without zero-point energy, spin–orbit coupling, a Hubbard U or long-range dispersion forces. Here r²SCAN relaxes each crystal first and searches its magnetic orders. B3LYP then relaxes it again on a coarser k-mesh, and its energy is corrected to the usual mesh by the change that r²SCAN shows between the two. In HSE06, where we tested it, that leaves an error of about 2 meV per atom in an insulator, and up to 20 in a metal. Where both functionals give a crystal no moments and a gap of over 0.15 eV, and r²SCAN shows that the coarser mesh displaces its structure, that is corrected in the same way.", "caveats": ["Holding 4f in the core can leave false steps in formation energy against La and Lu, which keep it in the valence. We haven't measured them in B3LYP. A frozen 4f shell overstates the lanthanides' contraction. In our r²SCAN tests against measured cells, insulators' volumes were typically 2% too large with Pr or Nd and 1 to 2% too small with Dy to Tm, against 0.5% too large with Y, La or Lu.", "Our PAW files hold the 4f electrons of Tb in the core, as those of a trivalent ion, so its 4f moments and levels are left out unless a method treats that shell by name."]}, "notes": ["Tb is calculated as trivalent, with its 4f electrons held in the core, so their moment and levels are left out. Its PAW file is pslibrary's, regenerated by Quantum ESPRESSO 7.5's atomic code with an added f projector that was set by agreement with VASP.", "Holding 4f in the core can leave false steps in formation energy against La and Lu, which keep it in the valence. We haven't measured them in B3LYP. A frozen 4f shell overstates the lanthanides' contraction. In our r²SCAN tests against measured cells, insulators' volumes were typically 2% too large with Pr or Nd and 1 to 2% too small with Dy to Tm, against 0.5% too large with Y, La or Lu."], "structure": {"cell": {"a": 13.701, "b": 14.212, "c": 14.473}, "sites": [["Tb", "8b", 0.0962, 0.1689, 0], ["Tb", "8b", 0.1048, 0.1095, 0.4584], ["Tb", "8b", 0.1947, 0.1635, 0.7218], ["Tb", "8b", 0.1931, 0.3887, 0.4938], ["Ga", "8b", 0.087, 0.3933, 0.2267], ["Sb", "8b", 0.1179, 0.4238, 0.7691], ["S", "4a", 0, 0, 0.0059], ["S", "4a", 0, 0, 0.6352], ["S", "8b", 0.021, 0.1889, 0.8162], ["S", "8b", 0.0726, 0.2562, 0.5739], ["S", "8b", 0.0844, 0.0931, 0.2644], ["S", "8b", 0.0997, 0.4112, 0.938], ["S", "8b", 0.1851, 0.2993, 0.1337], ["S", "8b", 0.196, 0.4808, 0.3152], ["S", "8b", 0.2454, 0.2296, 0.3914], ["S", "8b", 0.2439, 0.0578, 0.0718]], "relaxed_in": "B3LYP", "starting_structure": "a measured one from the Crystallography Open Database", "before_relaxation": {"space_group": "Aea2", "cell": {"a": 13.53, "b": 13.85, "c": 14.05}, "sites": [["Tb", "8b", 0.1008, 0.1716, 0], ["Tb", "8b", 0.1036, 0.1113, 0.4472], ["Tb", "8b", 0.1824, 0.1658, 0.7167], ["Tb", "8b", 0.1864, 0.3908, 0.4897], ["Ga", "8b", 0.0919, 0.3949, 0.2266], ["Sb", "8b", 0.1129, 0.4203, 0.7594], ["S", "4a", 0, 0, 0.0079], ["S", "4a", 0, 0, 0.6345], ["S", "8b", 0.0088, 0.1957, 0.8211], ["S", "8b", 0.0681, 0.2531, 0.5738], ["S", "8b", 0.0814, 0.0941, 0.2491], ["S", "8b", 0.0994, 0.4105, 0.9327], ["S", "8b", 0.1901, 0.3014, 0.1312], ["S", "8b", 0.1971, 0.4887, 0.3149], ["S", "8b", 0.2458, 0.2342, 0.3837], ["S", "8b", 0.2489, 0.0573, 0.0688]]}}, "values": {"volume_Å3_per_atom": 23.48, "density_g_per_cm3": 5.26, "band_gap_eV": 3.54, "least_direct_gap_eV": 3.57, "magnetic_order_without_4f_moments": "none"}, "measured": ["Measured at an unlisted temperature: a = 13.530 Å, b = 13.850 Å and c = 14.050 Å (Chen et al., Journal of the American Chemical Society, 2011; COD 4105842). The relaxed volume is 7.0% larger. In the measured cell, the relaxed fractional coordinates put every atom within 0.23 Å of its measured place."], "notes_on_the_results": {"notes": ["Relaxed Tb₄GaSbS₉: space group Aea2, 60 atoms in the primitive cell, 23.48 Å³ per atom, 5.26 g/cm³", "Neighbours: Tb1 has 7 S (6 at 2.74 to 2.94 and 1 at 3.56 Å) [2 more S at 3.98 to 4.02 Å]. Tb2 has 7 S (6 at 2.71 to 2.83 and 1 at 3.32 Å) [2 more S at 3.88 to 3.93 Å]. Tb3 has 8 S (7 at 2.75 to 3.25 and 1 at 3.75 Å). Tb4 has 7 S at 2.75 to 3.09 Å. Ga has 4 S (1 at 2.29, 2 at 2.33 and 1 at 2.34 Å) [GaS₄ tetrahedron, angles 105 to 114°]. Sb has 4 S at 2.45 to 2.78 Å [SbS₄, all to one side, with angles of 83 to 162°]. S1 has 4 Tb (2 at 2.74 and 2 at 3.09 Å, the nearest two 176° apart). S2 has 2 Ga at 2.34 Å (111° apart) and 4 Tb (2 at 3.32 and 2 at 3.75 Å). S3 has 1 Ga at 2.29 Å and 2 Tb at 2.77 and 2.87 Å. S4 has 4 Tb (1 at 2.71, 2 at 2.76 and 1 at 3.02 Å). S5 has 2 Sb at 2.45 and 2.78 Å and 2 Tb at 2.83 and 3.25 Å. S6 has 1 Sb at 2.46 Å and 4 Tb (2 at 2.83, 1 at 2.97 and 1 at 3.56 Å). S7 has 1 Ga at 2.33 Å and 3 Tb (1 at 2.84, 1 at 2.91 and 1 at 2.94 Å). S8 has 1 Ga at 2.33 Å, 1 Sb at 2.76 Å and 2 Tb at 2.90 and 2.93 Å. S9 and S10 have 4 Tb at 2.74 to 2.82 Å. The shortest Tb–Sb distance is 3.81 Å, Ga–Ga 3.86 Å, Sb–Sb 3.89 Å and Tb–Ga 3.94 Å.", "Elemental Sb couldn't be calculated in B3LYP, so there is no formation energy.", "Magnetism: no moments. Tb's 4f moment is left out, since its 4f electrons are held in the core.", "r²SCAN had relaxed the crystal to 22.18 Å³ per atom.", "Band gap (B3LYP): 3.54 eV, indirect, from a point near k = (0.36, 0, 0) to the zone-boundary point k = (0, 0, 1). The least direct gap is 3.57 eV, at the zone-boundary point k = (0, 0, 1). On this structure r²SCAN's gap is 2.61 eV, and direct. Here k is in the reciprocal axes of the conventional cell."]}, "run_times": {"this_calculation": ["The learned potential PET-OMat, first guess at the structure, which DFT may not use (60 atoms): 9 s on 4 vCPUs (AMD EPYC).", "Our DFT code, r²SCAN single point, 3 runs (60 atoms): from 27 s (8 k-points, spin-polarised) to 66 s (32 k-points) on 16 vCPUs, summing to 2.3 min.", "Our DFT code, r²SCAN single point (60 atoms, 4 k-points): 20 s on 4 vCPUs (AMD EPYC).", "Our DFT code, r²SCAN relaxation (60 atoms, 8 k-points, 7 steps): 32 s on 16 vCPUs (AMD EPYC).", "Our DFT code, B3LYP relaxation (60 atoms, 4 k-points, 11 steps): 94 min on 32 vCPUs (AMD EPYC).", "Our DFT code, r²SCAN single point with band energies, 3 runs (60 atoms, 8 k-points): from 54 s (bands at 15 k-points) to 88 s (bands at 35 k-points) on 16 vCPUs (Intel Xeon), summing to 3.5 min.", "Our DFT code, B3LYP single point with band energies (60 atoms, 4 k-points, bands at 2 k-points): 6.8 min on 32 vCPUs (AMD EPYC).", "Together these used 55 vCPU-hours."]}}